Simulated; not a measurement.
{"formula": "Co2SeS3", "space_group": "P-3m1", "property": "optical response and colour of a metal", "method": {"name": "r²SCAN+rVV10", "program": "dft", "known_error": "In our tests on 21 metals, its reflectance near 633 nm missed the measured one by 4 percentage points in the median, but by 19 to 28 in copper, TiN and AuAl₂, and in an earlier test by 38 in VN."}, "notes": ["The spectrum is that of independent particles, without local fields or spin–orbit coupling. The free electrons' damping isn't calculated, but taken as 0.1 eV. The transitions between bands are smeared by 0.1 eV, and their lifetimes, which would smooth peaks and dips, are left out.", "A reflectance is a flat surface's at normal incidence, and the colour is that of its mirror reflection in daylight. They and ε are means over polarisations. The film is free-standing and has that mean ε, and the sunlight is AM1.5G. The sphere is far smaller than the wavelength, and a value for a range is a mean over photon energy. The dip is the lowest clear local minimum from 390 to 750 nm, and its place is only rough.", "Local fields would change ε most for light polarised perpendicular to its layers.", "The lowest plasmon is taken as the first energy at which ε₁ rises through zero with an ε₂ under 2, or under 5 if that zero is sharp. The strongest peak of energy loss can lie far higher. Over 8 eV ε₁ often grazes zero, so the plasmon can be many eV wide, and another zero could have counted. Its energy hasn't been tested against measurement."], "caution": "The crystal's structure or ground state is in some doubt; see the notes after the results.", "values": {"unscreened_plasma_energy_of_free_electrons_eV": 3.74, "least_unscreened_plasma_energy_over_polarisations_eV": 2.93, "polarisation_of_plasmon_and_onset": "across c", "lowest_plasmon_eV": 22.67, "interband_onset_eV": null, "reflectance_percent": {"450 nm": 48, "550 nm": 49, "633 nm": 49, "650 nm": 48}, "permittivity_at_633_nm": {"ε1": 2.6, "ε2": 17}, "dip_in_reflectance": {"wavelength_nm": 690, "reflectance_percent": 45}, "interband_ε2": {"0.5 eV": 36, "0.75 eV": 29, "1 eV": 30, "1.25 eV": 19, "1.5 eV": 15, "2 eV": 17, "3 eV": 13, "5 eV": 6.2}, "colour_CIELAB": {"L*": 75, "a*": 0, "b*": 1, "C*": 1}, "sunlight_absorbed_by_an_opaque_piece_percent": 46, "daylight_through_a_10_nm_film_percent": 28, "width_of_hyperbolic_range_eV": 0.0, "absorption_of_a_small_sphere_in_water_um2_per_um3": {"400 to 700 nm": 17, "700 to 1350 nm": 7.4}, "mean_interband_ε2_from_800_to_2500_nm": 25}, "structure": {"cell": {"a": 6.645, "c": 4.902}, "sites": [["Co", "1a", 0, 0, 0], ["Co", "3e", 0.5, 0, 0], ["Se", "2d", "1/3", "2/3", 0.276], ["S", "6i", 0.1676, 0.8324, 0.7671]], "relaxed_in": "r²SCAN+rVV10", "starting_structure": "a calculated one from the Alexandria database"}, "ground_state": {"method": "r²SCAN+rVV10", "program": "dft", "energy_above_hull_meV_per_atom": 116, "magnetic_order": "none"}, "notes_on_the_results": {"notes": ["The free electrons' plasma energy is 3.74 eV (4.1 across c and 2.9 along c). The plasmon is given for light polarised across c, where the crystal conducts best. That polarisation's ε₁ first rises through zero at 1.60 eV, but with an ε₂ of 13 that is too damped to count as a plasmon. The lowest zero that is sharp, or has little loss, is the plasmon at 22.67 eV. By axis, the lowest plasmons are: none under 8 eV (a zero at 1.60 eV is too damped) across c and 5.88 eV (a zero at 0.66 eV is too damped) along c.", "Up to 8 eV, the mean ε₂ of the transitions between bands has a local peak of 3.1 at 7.4 eV. For light polarised across c, the ε₂ of the transitions between bands is already over 1 at 0.3 eV, the lowest energy that is looked at, so no onset is given. A clear window, in which it stays under 1 just above the plasmon, is looked for only where the plasmon lies under 5 eV.", "At 633 nm, depending on the polarisation, it reflects 50% across c and 45% along c, a contrast of 5 points.", "The absorption of a small sphere of it in water has no strong, clear peak between 0.5 and 5 eV, but rises to 79 μm² per μm³ by 5 eV. The sphere's plasmon needs ε₁ near −3.5 and a small ε₂.", "From 2.39 eV to 4.72 eV, ε₁ is negative for one polarisation and positive for another, and that is the widest of several such stretches. But to count as hyperbolic it has to be larger in size than ε₂ in both, and no such range is 0.05 eV wide. Within that stretch it comes nearest at 3.96 eV, where ε is −2.8 + 7.8i across c and 5.5 + 6.5i along c.", "The remaining notes are on the crystal's structure and ground state.", "The crystal's relaxation moved far from the starting structure.", "The crystal's relaxation began in space group C2/m with 12 atoms in the primitive cell, and ended within 0.03 Å of the higher symmetry of space group P-3m1."]}, "run_times": {"this_property": ["r²SCAN+rVV10 single point with independent-particle optics (12 atoms, 320 k-points, 160-point k-mesh for the optics, 146 bands, k·p interpolation between the k-points): 40 s on 16 vCPUs (AMD EPYC)."]}}